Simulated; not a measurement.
{"formula": "La3Ni", "space_group": "Pnma", "property": "relaxed structure and ground state", "method": {"name": "revPBE+D3", "program": "dft", "in_general": "The crystal is relaxed with density functional theory in a plane-wave PAW code, using revPBE+D3, with spin. That is revPBE, a GGA functional, with the D3(BJ) correction for dispersion forces. DFT starts from a learned potential's guess (PET-MAD or PET-OMat) where that lies near the starting structure, and from the starting structure too where the guess goes far. A few collinear magnetic orders are tried wherever a moment survives, and the relaxation keeps the starting symmetry unless such an order lowers it. All this is at 0 K, for perfectly ordered crystals, without zero-point energy, spin–orbit coupling or a Hubbard U."}, "values": {"volume_Å3_per_atom": 28.02, "density_g_per_cm3": 7.04, "formation_energy_eV_per_atom": -0.142, "band_gap_eV": 0.0, "magnetic_order": "none"}, "structure": {"cell": {"a": 6.994, "b": 9.972, "c": 6.428}, "sites": [["La", "4c", 0.0278, 0.25, 0.1446], ["La", "8d", 0.1712, 0.0623, 0.6698], ["Ni", "4c", 0.3796, 0.25, 0.9203]], "relaxed_in": "revPBE+D3", "starting_structure": "a calculated one from the Materials Project", "before_relaxation": {"space_group": "Pnma", "cell": {"a": 7.111, "b": 10.253, "c": 6.682}, "sites": [["La", "4c", 0.0423, 0.25, 0.1447], ["La", "8d", 0.1628, 0.0697, 0.6754], ["Ni", "4c", 0.3789, 0.25, 0.9331]]}}, "notes_on_the_results": {"notes": ["Relaxed La₃Ni: space group Pnma, 16 atoms in the primitive cell, 28.02 Å³ per atom, 7.04 g/cm³", "Neighbours: La1 has 2 Ni at 2.85 and 2.98 Å (141° apart) and 12 La at 3.61 to 3.99 Å [1 more Ni at 3.78 Å]. La2 has 3 Ni (1 at 2.83, 1 at 2.87 and 1 at 3.52 Å, the nearest two 93° apart) and 11 La at 3.47 to 3.99 Å. Ni has 8 La (6 at 2.83 to 2.98 and 2 at 3.52 Å).", "Formation energy: −0.142 eV per atom, from double hcp La (space group P6_3/mmc) and ferromagnetic fcc Ni (space group Fm-3m).", "Magnetism: no moments. No lower state came from starting with parallel or opposed spins.", "Band gap (revPBE+D3): none, so it is a metal. The density of states at the Fermi level, averaged over about 0.1 eV, is 1.03 per eV per atom."]}, "run_times": {"this_calculation": ["revPBE+D3 single point, 16 runs (16 atoms): from 28 s (24 k-points, spin-polarised) to 1.9 min (90 k-points, spin-polarised, light settings) on 4 vCPUs (AMD EPYC), summing to 18 min.", "revPBE+D3 single point, 3 runs (16 atoms, 90 k-points, spin-polarised, light settings): 18 to 33 s each on 16 vCPUs (AMD EPYC), summing to 71 s.", "revPBE+D3 relaxation (16 atoms, 90 k-points, 6 steps): 30 s on 16 vCPUs (AMD EPYC).", "revPBE+D3 single point with band energies (16 atoms, 96 k-points, bands at 116 k-points): 29 s on 16 vCPUs (AMD EPYC).", "s-dftd3, D3 dispersion energies at several volumes (16 atoms): 2 s on 4 vCPUs (AMD EPYC).", "Together these used 1.8 vCPU-hours."]}}